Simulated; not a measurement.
{"formula": "ZrPd5Pt6", "space_group": "Immm", "property": "orbital make-up of the electronic states", "method": {"name": "r²SCAN, with Löwdin's projections of the states", "program": "our DFT code", "known_error": "In our tests on 61 crystals, our DFT code and VASP agreed within 0.05 eV on a centre and 1 point on a share nine times in ten, but another choice of orbitals often changes a share by 10 to 60% of itself, and typically moves a centre by 0.1 eV, or by 0.3 for an early metal's d and 0.7 for a metal's p."}, "notes": ["Our DFT code projects the states on free atoms' orbitals, made orthogonal by Löwdin's method, and our own script averages over energy, so counts and shares are approximate.", "A shell's centre is the mean energy of the middle 80% of its filled states, over all its element's atoms, and its marks are the means around their 10% and 90% points. Its count includes its share of the bonds, so a formally empty shell has one too.", "Energies are from the Fermi level, and states are counted down to −12 eV, or −17 for Zr 4d. A shell may have gaps between its marks, so its centre is a mean and needn't be a level. Weight in a distant band can pull a mark far out, and the centre too.", "Densities of states are of both spins, and are converged to about 5%, except beside narrow peaks and in dips. Those at the Fermi level are averaged over about 0.1 eV, so beside a steep edge they take in its tail.", "The rest of the states lies in shells that aren't named, such as most elements' outer s, or in no orbital, as between the atoms. Most metals' empty p shells aren't projected on, so their neighbours' counts and shares take in part of that weight.", "These states are calculated without spin–orbit coupling, which would split Pt 5d."], "values": {"filled_shells": {"Zr 4d": {"electrons_per_atom": 2.8, "centre_eV": -3.48, "lower_mark_eV": -5.8, "upper_mark_eV": -1.0}, "Pd 4d": {"electrons_per_atom": 9.3, "centre_eV": -2.74, "lower_mark_eV": -5.2, "upper_mark_eV": -0.6}, "Pt 5d": {"electrons_per_atom": 9.0, "centre_eV": -3.15, "lower_mark_eV": -5.4, "upper_mark_eV": -0.7}}, "states_at_the_fermi_level_per_eV_per_atom": 1.15, "mean_states_per_eV_per_atom_in_ranges_from_the_fermi_level": {"−1.5 to 0 eV": 1.37, "−0.3 to 0 eV": 1.4, "0 to 0.3 eV": 0.82, "0 to 1.5 eV": 0.44}, "shares_at_the_fermi_level_percent": {"Pt 5d": 50, "Pd 4d": 40, "Zr 4d": 2, "the rest": 8}, "states_at_the_fermi_level_per_eV_per_atom_of_its_element": {"Zr 4d": 0.22, "Pd 4d": 1.11, "Pt 5d": 1.15}}, "structure": {"cell": {"a": 3.932, "b": 8.005, "c": 11.801}, "sites": [["Zr", "2a", 0, 0, 0], ["Pd", "2d", 0.5, 0, 0.5], ["Pd", "4i", 0, 0, 0.335], ["Pd", "4j", 0.5, 0, 0.1665], ["Pt", "4h", 0, 0.251, 0.5], ["Pt", "8l", 0, 0.2495, 0.1669]], "relaxed_in": "r²SCAN", "starting_structure": "a calculated one from the Alexandria database"}, "ground_state": {"method": "r²SCAN", "program": "our DFT code", "energy_above_hull_meV_per_atom": 11, "magnetic_order": "none"}, "notes_on_the_results": {"notes": ["Within 1.5 eV of the Fermi level the density of states, per eV and atom and averaged over about 0.1 eV, is highest (1.50) at −0.25 eV. Within 1.5 eV of the Fermi level it is lowest (0.24) at +1.20 eV."]}, "run_times": {"this_property": ["Our DFT code, r²SCAN single point with density of states (12 atoms, 10×10×10 k-mesh, 19×19×19 k-mesh for the density of states): 2.1 min on 16 vCPUs (AMD EPYC)."]}}